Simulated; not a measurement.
{"series": "Asymmetric high-angle grain boundaries in Ag (fcc)", "what_changes": "the misorientation and the plane, drawn at random from those that fit a small cell, and not from a real film's", "about": "These values are gathered from the members' own records, and the series may have further members that aren't given here. A pair of members is compared in the methods that have both. The methods disagree on it if two put it in opposite orders, each by more than any stated margin, and it's otherwise too close to tell if one is within that margin. Signs are counted likewise. A percentage is null where the mean size is within the margin. Agreement between methods doesn't show that they're right.", "quantities": [{"quantity": "the specific resistance at 300 K, in fΩ m²", "methods_and_checks": ["Plane-wave DFT, of one flat boundary in a small repeat, which r²SCAN relaxed from learned potentials' proposals. A resistance is from the Landauer transmission, and leaves out the perfect crystals' ballistic one. This method missed its lab check. As a share of what measured polycrystals show for each boundary crossed, which is itself uncertain by up to twofold, the median resistance of three to five clean general boundaries was about 110% in Al, 30% in Cu and 30% in Ni. Against less certain measurements it was about 110% in Ag, 50% in Au and 90% in Mo. In Zn the search gave too few boundaries to compare. Earlier studies by this method missed too, as real boundaries in bulk metals resisted more than the calculated ones. These energies haven't been compared with measurements."], "members": [{"member": "asymmetric 33.6° boundary (-2 -13 5)/(-3 -3 2) (Σ33)", "r²SCAN": 0.189, "PBEsol": 0.209, "LAK": 0.177}, {"member": "asymmetric 35.4° boundary (1 -4 1)/(-11 -4 5) (Σ27)", "r²SCAN": 0.159, "PBEsol": 0.173, "LAK": 0.15}, {"member": "asymmetric 40.5° boundary (5 -14 3)/(-5 -13 6) (Σ23)", "r²SCAN": 0.192, "PBEsol": 0.206, "LAK": 0.181}, {"member": "asymmetric 52.2° boundary (3 -4 0)/(2 -11 10) (Σ75)", "note": "Atoms in the middle between the two boundaries lie up to 0.2 Å from the crystal's sites, so the junction is strained where it meets the perfect crystals, and a longer cell may give other values. In r²SCAN, PBEsol and LAK: a crystal's potential in the slab strays from its bulk's by over 0.15 eV somewhere, so the slab may be too short.", "r²SCAN": 0.188, "PBEsol": 0.206, "LAK": 0.181}, {"member": "asymmetric 61.9° boundary (1 -5 5)/(-7 -1 1) (Σ17)", "r²SCAN": 0.149, "PBEsol": 0.161, "LAK": 0.142}], "agreement": {"margin": 0.006, "all methods": {"on_each_member's_sign": {"agree": 5, "disagree": 0}, "on_each_pair's_order": {"agree": 7, "disagree": 0, "too_close_to_tell": 3}}, "PBEsol against r²SCAN": {"on_each_member's_sign": {"agree": 5, "disagree": 0}, "on_each_pair's_order": {"agree": 7, "disagree": 0, "too_close_to_tell": 3}, "mean_difference": 0.0156, "mean_absolute_difference_as_percent_of_the_mean_size": 8.9, "mean_absolute_difference_in_changes_between_members_as_percent_of_their_mean_size": 17.2}, "LAK against r²SCAN": {"on_each_member's_sign": {"agree": 5, "disagree": 0}, "on_each_pair's_order": {"agree": 7, "disagree": 0, "too_close_to_tell": 3}, "mean_difference": -0.0092, "mean_absolute_difference_as_percent_of_the_mean_size": 5.2, "mean_absolute_difference_in_changes_between_members_as_percent_of_their_mean_size": 12.1}}}, {"quantity": "the energy, in J/m²", "methods_and_checks": ["Plane-wave DFT, of one flat boundary in a small repeat, which r²SCAN relaxed from learned potentials' proposals. A resistance is from the Landauer transmission, and leaves out the perfect crystals' ballistic one. This method missed its lab check. As a share of what measured polycrystals show for each boundary crossed, which is itself uncertain by up to twofold, the median resistance of three to five clean general boundaries was about 110% in Al, 30% in Cu and 30% in Ni. Against less certain measurements it was about 110% in Ag, 50% in Au and 90% in Mo. In Zn the search gave too few boundaries to compare. Earlier studies by this method missed too, as real boundaries in bulk metals resisted more than the calculated ones. These energies haven't been compared with measurements."], "members": [{"member": "asymmetric 33.6° boundary (-2 -13 5)/(-3 -3 2) (Σ33)", "r²SCAN": 0.6, "PBEsol": 0.72, "RPBE": 0.48}, {"member": "asymmetric 35.4° boundary (1 -4 1)/(-11 -4 5) (Σ27)", "r²SCAN": 0.59, "PBEsol": 0.7, "RPBE": 0.47}, {"member": "asymmetric 40.5° boundary (5 -14 3)/(-5 -13 6) (Σ23)", "r²SCAN": 0.59, "PBEsol": 0.72, "RPBE": 0.47}, {"member": "asymmetric 52.2° boundary (3 -4 0)/(2 -11 10) (Σ75)", "note": "Atoms in the middle between the two boundaries lie up to 0.2 Å from the crystal's sites, so the junction is strained where it meets the perfect crystals, and a longer cell may give other values. In r²SCAN, PBEsol and LAK: a crystal's potential in the slab strays from its bulk's by over 0.15 eV somewhere, so the slab may be too short.", "r²SCAN": 0.52, "PBEsol": 0.63, "RPBE": 0.42}, {"member": "asymmetric 61.9° boundary (1 -5 5)/(-7 -1 1) (Σ17)", "r²SCAN": 0.37, "PBEsol": 0.44, "RPBE": 0.29}], "agreement": {"margin": 0.03, "all methods": {"on_each_member's_sign": {"agree": 5, "disagree": 0}, "on_each_pair's_order": {"agree": 7, "disagree": 0, "too_close_to_tell": 3}}, "PBEsol against r²SCAN": {"on_each_member's_sign": {"agree": 5, "disagree": 0}, "on_each_pair's_order": {"agree": 7, "disagree": 0, "too_close_to_tell": 3}, "mean_difference": 0.108, "mean_absolute_difference_as_percent_of_the_mean_size": 20.2, "mean_absolute_difference_in_changes_between_members_as_percent_of_their_mean_size": 24.5}, "RPBE against r²SCAN": {"on_each_member's_sign": {"agree": 5, "disagree": 0}, "on_each_pair's_order": {"agree": 7, "disagree": 0, "too_close_to_tell": 3}, "mean_difference": -0.108, "mean_absolute_difference_as_percent_of_the_mean_size": 20.2, "mean_absolute_difference_in_changes_between_members_as_percent_of_their_mean_size": 18.9}}}]}